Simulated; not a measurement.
{"formula": "CoPd5As", "space_group": "P4/mmm", "property": "plasma frequency and Fermi velocity", "method": {"name": "r²SCAN", "program": "The DFT code and BoltzTraP2 26.3.1", "known_error": "In our tests on 28 metals, its plasma frequencies missed the measured ones by 13% in the median and were mostly too high, most of all in the magnets Fe and FeSn, at 1.7 and 2.6 times the measured."}, "notes": ["BoltzTraP2 interpolated the bands from 192 irreducible k-points. The sums over the Fermi surface are at 300 K, without spin–orbit coupling. The plasma frequency is Drude's, unscreened. All electrons are taken to have one mean free path λ, which isn't calculated. Correlations that make electrons heavier are left out.", "These are the figures of the magnetic order that is given, and can change much with that order.", "The remaining notes are on the crystal's structure and ground state.", "r²SCAN puts the magnetic metals Cr, Fe and Co too low in energy beside many of their compounds, so one that has been made can seem unstable, most of all where that element is among its competing phases.", "r²SCAN can give a metal moments that are too large, or that the real one lacks, and can choose the wrong order."], "values": {"plasma_frequency_eV": 4.66, "rms_fermi_velocity_1e5_m_per_s": 6.57, "resistivity_times_mean_free_path_1e-16_ohm_m2": 16.3, "lowest_plasma_frequency_eV": 4.62, "highest_plasma_frequency_eV": 4.74, "resistivity_times_mean_free_path_along_best_axis_1e-16_ohm_m2": 16.1, "resistivity_times_mean_free_path_along_worst_axis_1e-16_ohm_m2": 16.4, "spin_polarisation_of_current_percent": 38}, "structure": {"cell": {"a": 3.939, "c": 6.891}, "sites": [["Co", "1a", 0, 0, 0], ["Pd", "1c", 0.5, 0.5, 0], ["Pd", "4i", 0, 0.5, 0.2782], ["As", "1d", 0.5, 0.5, 0.5]], "relaxed_in": "r²SCAN", "starting_structure": "a calculated one from the Alexandria database"}, "ground_state": {"method": "r²SCAN", "program": "dft", "energy_above_hull_meV_per_atom": 16, "magnetic_order": "ferromagnetic"}, "notes_on_the_results": {"notes": ["The plasma frequency is 4.62 eV in the ab plane and 4.74 along c, with a root mean square of 4.66.", "The resistivity times λ is 16.4 × 10⁻¹⁶ Ω m² in the ab plane and 16.1 along c, with a harmonic mean of 16.3.", "The mean plasma frequency is 3.88 eV for the majority spin and 2.59 eV for the minority spin, which add in squares. In these sums the two spins have 0.15 and 0.14 states per eV and atom, with root-mean-square velocities of 7.57 and 5.26 × 10⁵ m/s. With one relaxation time, the current's spin polarisation is 38%, in favour of the majority spin."]}, "run_times": {"this_property": ["r²SCAN single point with band energies, 3 runs (7 atoms, 800 k-points, spin-polarised): from 14 s (bands at 84 k-points) to 20 s (bands at 192 k-points) on 16 vCPUs (AMD EPYC), summing to 53 s.", "BoltzTraP2, band interpolation and Boltzmann transport, 2 runs (7 atoms): 14 s (10 bands, 84 irreducible k-points) and 16 s (9 bands, 192 irreducible k-points) on 4 vCPUs (AMD EPYC).", "Together these used 16 vCPU-minutes."]}}